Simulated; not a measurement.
{"formula": "In6SbO12", "space_group": "R-3", "property": "surface energy and work function", "of": {"face": "(1 4 -5 0)", "termination": "2 O, with In6SbO8 at 0.32 Å beneath it as cut"}, "method": {"name": "r²SCAN on a slab", "program": "dft", "known_error": "In our r²SCAN tests on four faces of Fe and Ni, work functions were 0.25 to 1.0 eV too low, and Fe's mean surface energy matched measurement; other magnets' are untested."}, "notes": ["The slab was started in the crystal's magnetic order, and no other was tried at the face.", "The surface stress is rough: in our test on one face of a metal, it went from 0.8 to 1.9 N/m with the mesh and the thickness.", "The cut breaks 15.4 In–O (2.10 to 2.59 Å) and 3.1 Sb–O (1.99 Å) bonds per nm², for the two new faces together.", "The slab is bare and stoichiometric. A learned potential (PET-OMat) chose its cut and starting positions, from which r²SCAN relaxed it. A reconstruction may have been missed, and no other thickness was tried.", "The values leave out spin–orbit coupling.", "The remaining notes are on the crystal's structure and ground state.", "r²SCAN can give a metal moments that are too large, or that the real one lacks, and can choose the wrong order."], "caution": "Some of these results are doubtful; see the notes after them.", "structure": {"cell": {"a": 9.501, "c": 8.965}, "sites": [["In", "18f", 0.0416, 0.2552, 0.6491], ["Sb", "3a", 0, 0, 0], ["O", "18f", 0.0271, 0.2195, 0.3969], ["O", "18f", 0.0312, 0.1926, 0.885]], "relaxed_in": "r²SCAN", "starting_structure": "a calculated one from the Alexandria database", "slab": {"atoms": 114, "thickness_A": 10.8, "surface_cell": {"a": 8.96, "b": 14.82, "gamma": 101.6}}}, "values": {"surface_energy_J_per_m2": 1.25, "work_function_eV": null, "tensile_surface_stress_averaged_over_directions_N_per_m": 1.5, "outer_atoms_move_out_from_slab_middle_A": {"O": {"least": -0.09, "greatest": 0.02}}}, "ground_state": {"method": "r²SCAN", "program": "dft", "energy_above_hull_meV_per_atom": 68, "magnetic_order": "ferromagnetic"}, "notes_on_the_results": {"notes": ["The crystal has next to no gap, but the slab has one of 0.69 eV, and its Fermi level is taken at the middle of that. So its levels are unreliable, and aren't given as values.", "By its gap, even the slab's middle seems to have lost the crystal's carriers. So the surface energy and stress may depend on the slab's thickness, and needn't be a thick crystal's.", "Relaxing moves O atoms by up to 1.1 Å, so the values are of a face that has rearranged, and may no longer end as it was cut.", "The remaining notes are on the crystal's structure and ground state.", "The ground state's Fermi level lies about 0.1 eV below a gap of about 1.9 eV, with 1 hole between them for every 19 atoms. The crystal's carriers and moments are those of holes in its anions' p bands. A functional without exact exchange spreads such holes too far, and so can a hybrid on the same symmetric structure. A real crystal would probably trap them, on single anions or in bonds between two, and not be a magnetic metal."]}, "run_times": {"this_property": ["The learned potential PET-OMat, first guess at the structure, which DFT may not use (19 atoms): 8 s on 4 vCPUs (Intel Xeon).", "The learned potential PET-OMat, screening and relaxations of candidate slabs, 6 runs: from 9 s (at most 96 atoms) to 4.3 min (at most 96 atoms, 12 faces) on 16 vCPUs (Intel Xeon), summing to 11 min.", "r²SCAN relaxation in a fixed cell, 4 runs (spin-polarised, cell with vacuum): from 56 s (76 atoms, 16 k-points, 9 steps) to 22 min (114 atoms, 12 k-points, 8 steps) on 16 vCPUs, summing to 46 min.", "r²SCAN single point, 7 runs (spin-polarised): from 70 s (19 atoms, 792 k-points) to 19 min (114 atoms, 27 k-points, cell with vacuum) on 16 vCPUs, summing to 39 min.", "r²SCAN single point with band energies, 2 runs (spin-polarised, cell with vacuum): 1.9 min (76 atoms, 36 k-points, bands at 6 k-points) and 6.2 min (114 atoms, 28 k-points, bands at 17 k-points) on 16 vCPUs.", "Together these used 28 vCPU-hours.", "These runs were for 4 cuts of its faces together."]}}